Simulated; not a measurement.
{"formula": "Mg6RhAg2", "space_group": "P-3m1", "property": "plasma frequency and Fermi velocity", "method": {"name": "r²SCAN", "program": "The DFT code and BoltzTraP2 26.3.1", "known_error": "In our tests on 28 metals, its plasma frequencies missed the measured ones by 13% in the median and were mostly too high, most of all in the magnets Fe and FeSn, at 1.7 and 2.6 times the measured."}, "notes": ["BoltzTraP2 interpolated the bands from 429 irreducible k-points. The sums over the Fermi surface are at 300 K, without spin–orbit coupling. The plasma frequency is Drude's, unscreened. All electrons are taken to have one mean free path λ, which isn't calculated. Correlations that make electrons heavier are left out."], "values": {"plasma_frequency_eV": 6.37, "rms_fermi_velocity_1e5_m_per_s": 8.97, "resistivity_times_mean_free_path_1e-16_ohm_m2": 11.1, "lowest_plasma_frequency_eV": 6.03, "highest_plasma_frequency_eV": 6.53, "resistivity_times_mean_free_path_along_best_axis_1e-16_ohm_m2": 10.7, "resistivity_times_mean_free_path_along_worst_axis_1e-16_ohm_m2": 12.1}, "structure": {"cell": {"a": 4.678, "c": 8.696}, "sites": [["Mg", "2c", 0, 0, 0.3009], ["Mg", "2d", "1/3", "2/3", 0.0874], ["Mg", "2d", "1/3", "2/3", 0.4431], ["Rh", "1a", 0, 0, 0], ["Ag", "2d", "1/3", "2/3", 0.7693]], "relaxed_in": "r²SCAN", "starting_structure": "a calculated one from the Alexandria database"}, "ground_state": {"method": "r²SCAN", "program": "dft", "energy_above_hull_meV_per_atom": 65, "magnetic_order": "none"}, "notes_on_the_results": {"notes": ["The plasma frequency is 6.53 eV in the ab plane and 6.03 along c, with a root mean square of 6.37. On their own k-mesh, these sums have 0.35 states per eV and atom at the Fermi level.", "The resistivity times λ is 10.7 × 10⁻¹⁶ Ω m² in the ab plane and 12.1 along c, with a harmonic mean of 11.1."]}, "run_times": {"this_property": ["r²SCAN single point with band energies (9 atoms, 375 k-points, bands at 69 k-points): 12 s on 4 vCPUs (AMD EPYC).", "r²SCAN single point with band energies, 4 runs (9 atoms, 375 k-points): from 9 s (bands at 429 k-points) to 16 s (bands at 161 k-points) on 16 vCPUs, summing to 50 s.", "BoltzTraP2, band interpolation and Boltzmann transport, 3 runs (9 atoms, 6 bands): from 9 s (69 irreducible k-points) to 16 s (429 irreducible k-points) on 4 vCPUs (AMD EPYC), summing to 36 s.", "Together these used 17 vCPU-minutes."]}}